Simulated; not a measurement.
{"formula": "Na3MnV3S8", "space_group": "R-3m", "property": "Bader charges", "method": {"name": "r²SCAN, with Bader's analysis of the density", "program": "our DFT code", "known_error": "In our tests on over 100 crystals, our DFT code's and VASP's mean charges of an element differed by 0.01 e in the median, and by about 0.3 e at most, in perchlorates, where our DFT code's match a calculation with all the electrons."}, "notes": ["Sites are numbered by element in the order of the structure's list, and are given only where an element's atoms differ by 0.05 e or more.", "A Bader charge is not an oxidation state: in a salt it's usually smaller, and in an alloy it also counts how the atoms share the space.", "Our own script averages the atoms' charges, and gives any maximum of the density on a bond between two like atoms of a non-metal or metalloid to those atoms.", "The remaining notes are on the crystal's structure and ground state.", "r²SCAN can choose the wrong magnetic order, or give one to a crystal that really has none."], "caution": "The crystal's structure or ground state is in some doubt; see the notes after the results.", "values": {"mean_charges_e": {"Na": 0.86, "Mn": 1.36, "V": 1.57, "S": -1.08}, "charges_of_unlike_sites_e": {"S1": -1.18, "S2": -1.05}, "mean_basin_volumes_Å3": {"Na": 9.1, "Mn": 9.3, "V": 9.7, "S": 27.2}}, "structure": {"cell": {"a": 7.036, "c": 19.909}, "sites": [["Na", "9d", 0.5, 0, 0.5], ["Mn", "3a", 0, 0, 0], ["V", "9e", 0.5, 0, 0], ["S", "6c", 0, 0, 0.2653], ["S", "18h", 0.1635, 0.8365, 0.0668]], "relaxed_in": "r²SCAN", "starting_structure": "a calculated one from the Alexandria database"}, "ground_state": {"method": "r²SCAN", "program": "our DFT code", "energy_above_hull_meV_per_atom": 0, "magnetic_order": "ferromagnetic"}, "notes_on_the_results": {"notes": ["The remaining notes are on the crystal's structure and ground state.", "Calculated moments can open a gap as narrow as this crystal's in one that is really a metal, as r²SCAN's do in TaSe₂, though a real gap may also be wider."]}, "run_times": {"this_property": ["Our DFT code, r²SCAN single point with Bader charges (15 atoms, 162 k-points, spin-polarised): 18 s on 16 vCPUs (Intel Xeon)."]}}